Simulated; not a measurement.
{"formula": "SrPbTi2O6", "space_group": "Amm2", "property": "spin–orbit splittings at the band edges", "method": {"name": "r²SCAN with spin–orbit coupling", "program": "dft", "known_error": "In our tests on 11 semiconductors with no atom heavier than tellurium, r²SCAN's split-off energies were typically 5% under the measured ones (in Carrier and Wei, arXiv:cond-mat/0403409), while its gaps are usually too narrow, and its spin splittings have had only one test against measurement (Sakano et al., arXiv:1205.3005)."}, "notes": ["The bands, and so the gap, were made self-consistent with spin–orbit coupling, with no atom moved.", "Coordinates of k are in the reciprocal axes of the conventional cell.", "The remaining notes are on the crystal's structure and ground state.", "The gap in r²SCAN is typically 20 to 30% too narrow, by our tests."], "caution": "The crystal's structure or ground state is in some doubt; see the notes after the results.", "values": {"r²SCAN_gap_without_the_coupling_eV": 2.13, "r²SCAN_gap_with_the_coupling_eV": 2.11, "valence_top_at": "zone-boundary point k = (0, 0, 1)", "conduction_bottom_at": "zone-boundary point k = (0, 0, 1)", "valence_spin_splitting_meV": 0, "valence_spin_splitting_coefficient_α_eV_Å": 0.18, "conduction_spin_splitting_meV": 0, "conduction_spin_splitting_coefficient_α_eV_Å": "under 0.05"}, "measured": ["Measured on Pb0.5Sr0.5TiO3 (alloy): optical gap 3.55 eV (film)."], "structure": {"cell": {"a": 3.898, "b": 7.788, "c": 8.167}, "sites": [["Sr", "2a", 0, 0, 0], ["Pb", "2a", 0, 0, 0.4799], ["Ti", "4e", 0.5, 0.2538, 0.2508], ["O", "2b", 0.5, 0, 0.2912], ["O", "2b", 0.5, 0, 0.7766], ["O", "4d", 0, 0.2434, 0.2827], ["O", "4e", 0.5, 0.2338, 0.0321]], "relaxed_in": "r²SCAN", "starting_structure": "a calculated one, made by putting other elements into a structure from the Materials Project or the Crystallography Open Database and relaxing it with the learned potential PET-OMat"}, "ground_state": {"method": "r²SCAN", "program": "dft", "energy_above_hull_meV_per_atom": 6, "magnetic_order": "none"}, "notes_on_the_results": {"notes": ["Without the coupling, neither edge is a threefold level that lies clear of the other bands, so no split-off energy is given.", "Spins at the valence edge: the band's two branches lie within 1 meV of each other. Near the zone-boundary point k = (0, 0, 1) they part by 2αk, with a linear coefficient α of 0.18 eV Å along [0 1 0], 0.08 along [1 0 0], and next to nothing at right angles to both. The spins circle round the point at right angles to k, in Rashba's pattern. Their component along any one axis makes up at most 83% of their squared length, with each direction of k weighted by its splitting squared. Rashba's pattern makes up 88% of the spins' squared length, with the same weights.", "Spins at the conduction edge: the band's two branches lie within 1 meV of each other. Near the zone-boundary point k = (0, 0, 1) they have no splitting that is linear in k, or one with a coefficient under 0.05 eV Å.", "The remaining notes are on the crystal's structure and ground state.", "The crystal's relaxation moved far from the starting structure."]}, "run_times": {"this_property": ["r²SCAN+SOC single point with band energies (10 atoms, 64 k-points, with a search for the band edges over many further k-points): 10 s on 16 vCPUs (AMD EPYC)."]}}